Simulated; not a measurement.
{"formula": "Ho2O3", "space_group": "Ia-3", "property": "band gap", "method": {"name": "HSE06, without phonons or spin–orbit coupling", "program": "our DFT code", "known_error": "In our tests on crystals other than halides to which it gave 4 to 6 eV, HSE06 missed 14 measured band gaps by 0.4 eV on average, nearly always too narrow, and 28 edges of absorption by as much, either way."}, "notes": ["HSE06's band edges were sought on its k-mesh, at points where the ground state's bands lie at or near their edges, and where its own levels pointed to a narrower gap. So a place that symmetry doesn't fix is usually taken from those bands, and is only rough.", "Real 4f levels can lie within the gap, and absorb light below it.", "Coordinates of k are in the reciprocal axes of the conventional cell.", "The remaining notes are on the crystal's structure and ground state.", "Ho is calculated as trivalent, with its 4f electrons held in the core, so their moment and levels are left out. Its PAW file is pslibrary's, regenerated with an added f projector that was set by agreement with VASP."], "caution": "The crystal's structure or ground state is in some doubt; see the notes after the results.", "structure": {"cell": {"a": 10.526}, "sites": [["Ho", "8a", 0, 0, 0], ["Ho", "24d", 0.2827, 0, 0.25], ["O", "48e", 0.0984, 0.1411, 0.6297]], "relaxed_in": "r²SCAN", "starting_structure": "a measured one from the Crystallography Open Database"}, "values": {"band_gap_eV": 5.53, "gap_type": "indirect, but nearly direct", "valence_top_at": "near k = (0.4, 0, 0)", "conduction_bottom_at": "Γ", "least_direct_gap_eV": 5.55, "least_direct_gap_at": "Γ"}, "measured": ["Measured: band gap 5.42 eV.", "Measured: band gap 5.3 eV."], "ground_state": {"method": "r²SCAN", "program": "our DFT code", "energy_above_hull_meV_per_atom": 0, "band_gap_eV": 4.54, "magnetic_order_without_4f_moments": "none"}, "notes_on_the_results": {"notes": ["At their nearest, the two edges' k-points lie 0.24 Å⁻¹ apart.", "The remaining notes are on the crystal's structure and ground state.", "Learned potentials relaxed some other structures of this formula and put them higher, and DFT didn't calculate them, so one may still be lower."]}, "run_times": {"this_property": ["Our DFT code, HSE06 single point with band energies (40 atoms, 2×2×2 k-mesh, bands at 2 k-points): 2.7 min on 16 vCPUs (AMD EPYC)."]}}